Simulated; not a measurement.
{"defect": "interstitial H", "place": "0.3 Å into the Si from interface 1, Si(110) under SiO₂", "stack": "SiO₂ on Si(110)", "series": ["interstitial H in a stack of SiO₂ on Si(110), by its depth at interface 1, Si(110) under SiO₂"], "model": "The clean cell has 231 atoms and is 10.9 × 11.5 Å in the plane. It repeats 19 Å of Si and 12 Å of amorphous SiO₂, with no vacuum. In the plane the Si has r²SCAN's lattice constant (a = 5.444 Å). The film is one small, fully bonded network of about 2.3 g/cm³, which stands in for the glass. The channel's atoms with one, two and three bonds to O number 10, 1 and 0 at interface 1, and 10, 0 and 0 at interface 2. The cell is one of 48 networks that were annealed by switching bonds under a model of springs, with six H atoms on chosen sorts of site. The learned potential PET-MAD relaxed the lowest, and r²SCAN chose among eight for a low energy, a clean gap, a small field in the channel and a usual density. The cell was aged until 47 anneals and pushes with PET-MAD proposed nothing that r²SCAN put 0.01 eV lower. r²SCAN then relaxed its atoms and its period. A real interface has many local structures, and this is only one.", "method": "Plane-wave PAW DFT in our DFT code, with waves that fade out about a cutoff of 510 eV and end at 561, the one k-point (¼, ¼, ¼) and 0.01 eV of Gaussian smearing. The meta-GGA r²SCAN and the screened hybrid HSE06 each relaxed all the atoms, at a fixed lattice. The learned potential PET-MAD, which knows no charge, relaxed 74 starts near this site and proposed 32 forms. Rough neutral single points, and then the relaxed states' orbitals, suggested which charges could be stable with the Fermi level between about -1.6 and 2.7 eV on HSE06's scale below. No charge past ±4 was tried, nor past ±2 in a cell that differs from the clean one only by an O atom or an added H. r²SCAN relaxed the likeliest forms, and some that were built by rule, with the charge +1, 0 or −1. In each charge that it held, it also relaxed any new form among the lowest two that another learned potential found from those forms and 32 or more distortions. That search had two rounds, whose starts and forms are counted together, repeats included. The second had more and other distortions, and handed up to twice as many forms to r²SCAN. HSE06 relaxed the lowest of them and further starts, with the charge +1, 0 or −1. Each charge's lowest state was then solved again, in every functional, with a free spin and a search for lower electronic states. A charge counts only if it stays at the defect. Its periodic images are removed by this study's own solution of Komsa and Pasquarello's model, with a Gaussian charge and a fitted dipole between layers of calculated permittivity, lined up at the far atoms. As a check, HSE06 relaxed each state again in a cell of twice the area, without that search. A layer's band edges are calculated apart, in the same functional on a k-mesh, and lined up by the potential at its inner atoms. They are the bulk material's, and lack a thin layer's confinement, though a monolayer's are those of the lone sheet. A crystal's have r²SCAN's shift from spin–orbit coupling, which nothing else has, and a glass's lie in the tails of its bands. No energy has vibrations or temperature.", "known_errors": "Against 10 measured levels of dangling bonds at Si and SiC under SiO₂, HSE06 was 0.58 eV off on average (28% of the gap). That failed our check, as it did no better between like cases than predicting no change. On Si its +1/0 levels were on average 0.31 eV too low (28%), and its 0/−1 levels 0.13 eV too high (12%). On SiC those of a C adatom over a second-layer C, which may not be the measured centre, were 2.01 eV too high (62%). Against 46 measured levels of main-group defects in bulk crystals, placed in the middle of such stacks' channels, HSE06 gave a value for 43, and was 0.13 eV off on average (7% of the gap). That missed our marks, but beat predicting no change between like cases. Against 24 measured levels of transition metals placed likewise, HSE06 was 0.18 eV off on average (13% of the gap). That passed our check. Against 9 measured levels in insulators, which are less surely assigned, HSE06 gave a value for 7, and was 0.54 eV off on average (8% of the insulator's calculated gap), mostly too low. That missed our marks, but beat predicting no change between like cases. Against 36 measured valence offsets at insulators, HSE06 was 0.73 eV off on average (36% of their size), mostly too low. That missed our marks, but beat predicting no change between like cases. HSE06's isotropic hyperfine couplings were a median of 22% from 9 measured ones. That missed our marks, but beat predicting no change between like cases. This stack's HSE06 barrier for holes from Si into amorphous SiO₂, as a mean over its interfaces, is 0.91 eV (20%) under the median of 4 laboratories' measurements. This stack's HSE06 barrier for electrons from the valence edge of Si into amorphous SiO₂, as a mean over its interfaces, is 0.33 eV (8%) under the median of 2 laboratories' measurements. A 4×4 k-mesh moved r²SCAN's formation energies of seven defects by up to 0.03 eV (about 1%) in a stack on Si that is 12 Å wide, and a Si vacancy's by 0.18 eV (about 5%) in one of 11 Å. The search for forms had one round unless the method says two, and it can miss a lower one, above all in a glass. After one round, a harder search put some charge over 0.1 eV lower in r²SCAN in 18 of 70 random defects, by 0.55 eV on average (19% of those formation energies) and up to 1.3. After two, a third round did so in 8 of 50 others, by 0.47 eV on average (23% of those formation energies) and up to 1.0. A state with fewer than two unpaired electrons had our DFT code's light search for lower electronic states, and its standard one lowered none of 180 such states. In 139 defects, VASP's r²SCAN levels on the same structures differed by 0.02 eV on average (0.8% of the first layer's HSE06 gap).", "notes": ["In HSE06's charge 0 the defect's rebonding has left Si119 short of a bond, about 4 Å away and 1.1 Å into the Si from interface 1, Si(110) under SiO₂. In charge 0 an unpaired electron is centred there. A carrier on such an atom counts as staying at the defect, but the place given and the model of the images don't follow it there. ", "At a level outside the gap of Si, one of the two charges would in time give its carrier to those bands. It stays at the defect here, since this thin cell's gap is wider or its own atoms hold it."], "conventions": "Edges, levels and orbitals count from each functional's own valence edge of Si, where that layer comes nearest to the defect. A formation energy has the Fermi level there, and exchanges atoms with H₂ molecules. Atoms keep their numbers in the clean stack. The near atoms' places count from the defect's centre, with z across the layers. Each is at its periodic image nearest that, so a bond may cross the cell's edge. An IAO charge is an atom's charge in our DFT code's intrinsic atomic orbitals. A distortion includes any shift of whole layers against each other, which so small a cell can exaggerate.", "band_edges_eV": {"HSE06": {"Si": {"valence": 0.0, "conduction": 1.13}, "amorphous SiO₂": {"valence": -3.53, "conduction": 3.94}}, "HISS": {"Si": {"valence": 0.0, "conduction": 1.41}, "amorphous SiO₂": {"valence": -4.01, "conduction": 4.53}}, "TASK": {"Si": {"valence": 0.0, "conduction": 1.0}, "amorphous SiO₂": {"valence": -3.29, "conduction": 5.2}}, "r²SCAN": {"Si": {"valence": 0.0, "conduction": 0.76}, "amorphous SiO₂": {"valence": -2.95, "conduction": 3.41}}, "G₀W₀ from HSE06, in the bulk crystal, on HSE06's scale, with no like correction to the defect's levels": {"known_error": "G₀W₀'s edges aren't shown to be better than the hybrids'. It has no vertex terms or vibrations, its gap of Si is 1.41 eV, or 26% over the 1.12 measured at room temperature, and a start from r²SCAN made seven crystals' gaps 6 to 15% narrower.", "Si": {"valence": -0.55, "conduction": 0.86}}}, "lowest held charges as the Fermi level rises through the gap of Si": {"HSE06": ["+1", "−1"], "HISS": ["+1", "−1"], "TASK": ["+1", "−1"], "r²SCAN": ["+1", "−1"]}, "charge_transition_levels": [{"charges": "+1/0", "eV": {"HSE06": 1.29, "HISS": 1.49, "TASK": 1.1, "r²SCAN": 0.98}, "against Si": {"over the conduction edge": ["HSE06", "HISS", "TASK", "r²SCAN"]}, "in_HSE06": {"both_charges_can_be_the_lowest": false, "mass_weighted_distortion_angstrom_root_u": 6.8, "note": "The two charges differ in their bonds, so the distortion and any relaxation energy include that rebonding, which may have a barrier.", "from the edges of Si, eV": {"over_valence": 1.29, "under_conduction": -0.16}, "from the edges of amorphous SiO₂, eV": {"over_valence": 4.82, "under_conduction": 2.65}, "at the fixed atoms of charge 0": {"vertical_level_eV": 0.07, "relaxation_energy_eV": 1.22}, "eV in a cell of twice the area": 1.3}}, {"charges": "+1/−1", "eV": {"HSE06": 0.93, "HISS": 1.2, "TASK": 0.68, "r²SCAN": 0.67}, "against Si": {"in the gap": ["HSE06", "HISS", "TASK", "r²SCAN"]}, "in_HSE06": {"both_charges_can_be_the_lowest": true, "mass_weighted_distortion_angstrom_root_u": 11.3, "note": "The two charges differ in their bonds, so the distortion and any relaxation energy include that rebonding, which may have a barrier.", "from the edges of Si, eV": {"over_valence": 0.93, "under_conduction": 0.19}, "from the edges of amorphous SiO₂, eV": {"over_valence": 4.47, "under_conduction": 3.01}, "eV in a cell of twice the area": 0.95}}, {"charges": "0/−1", "eV": {"HSE06": 0.58, "HISS": 0.91, "TASK": 0.26, "r²SCAN": 0.35}, "against Si": {"in the gap": ["HSE06", "HISS", "TASK", "r²SCAN"]}, "in_HSE06": {"both_charges_can_be_the_lowest": false, "mass_weighted_distortion_angstrom_root_u": 8.5, "note": "The two charges differ in their bonds, so the distortion and any relaxation energy include that rebonding, which may have a barrier.", "from the edges of Si, eV": {"over_valence": 0.58, "under_conduction": 0.55}, "from the edges of amorphous SiO₂, eV": {"over_valence": 4.11, "under_conduction": 3.36}, "at the fixed atoms of charge −1": {"vertical_level_eV": 0.23, "relaxation_energy_eV": 0.35}, "eV in a cell of twice the area": 0.59}}], "U = E(q+1) + E(q−1) − 2E(q), in eV, by q": {"0": {"HSE06": -0.71, "HISS": -0.58, "TASK": -0.84, "r²SCAN": -0.64}}, "charge_states": [{"charge": "+1", "formation_energy_eV": {"HSE06": 0.2, "HISS": -0.01, "r²SCAN": 0.41}, "in_HSE06": {"net_spin_moment_mu_B": 0, "atoms": [{"atom": "H232", "bonds_angstrom": {"Si117": 1.479}, "iao_charge": -0.08}, {"atom": "Si117", "bonds_angstrom": {"H232": 1.479, "O205": 1.766, "Si106": 2.29, "Si113": 2.299}, "bond_angles_degrees": [98.7, 105.8, 106.5, 111.0, 115.7, 117.4], "iao_charge": 0.53, "iao_charge_in_the_clean_stack": 0.53}, {"atom": "Si119", "bonds_angstrom": {"O186": 1.62, "O205": 1.813, "Si112": 2.326, "Si97": 2.357}, "bond_angles_degrees": [86.0, 99.7, 111.0, 111.6, 121.1, 126.0], "iao_charge": 0.91, "iao_charge_in_the_clean_stack": 0.49}], "new_bonds_angstrom": {"Si117–H232": 1.48, "Si119–O205": 1.81}, "broken_bonds_angstrom": {"Si117–Si119": 3.14}, "largest_move_of_a_host_atom_angstrom": {"within 5 Å": 1.26, "beyond": 0.34}, "included_correction_for_periodic_images_eV": 0.07, "near_atoms_angstrom": {"H232": [0.1, -0.55, 0.31], "Si117": [1.05, -0.97, -0.75], "O176": [-1.98, 0.29, 0.96], "O193": [0.54, 2.65, 0.68], "Si116": [-2.77, 0.57, -0.47], "Si113": [2.77, 0.56, -0.68], "Si118": [1.39, 2.48, -0.72], "H123": [1.84, 0.54, 2.22], "Si108": [-1.41, 0.65, -2.5], "O205": [1.43, -2.58, -0.15], "Si106": [-0.03, -1.26, -2.75], "Si142": [-1.91, 0.81, 2.49], "O179": [-1.22, -3.05, 0.47], "Si137": [0.28, -3.42, 0.87], "O175": [-1.01, -0.16, 3.43], "O207": [-1.35, 2.32, 2.43], "Si107": [0.04, 2.51, -2.62], "Si119": [2.95, -3.47, -0.6], "O186": [3.85, -3.16, 0.71], "Si112": [1.61, -5.37, -0.72], "Si97": [4.18, -3.18, -2.59]}}, "change of HSE06's formation energy in a cell of twice the area, eV": -0.02, "higher_forms_without_the_electronic_search": {"r²SCAN": [{"eV_higher": 0.21, "net_spin_moment_mu_B": 0, "new_bonds_angstrom": {"Si115–H232": 1.62, "Si116–H232": 1.63}, "broken_bonds_angstrom": {"Si115–Si116": 3.22}}, {"eV_higher": 0.27, "net_spin_moment_mu_B": 0, "new_bonds_angstrom": {"O179–H232": 0.99}}, {"eV_higher": 0.34, "net_spin_moment_mu_B": 0, "new_bonds_angstrom": {"O205–H232": 0.99}}, {"eV_higher": 0.43, "net_spin_moment_mu_B": 0, "new_bonds_angstrom": {"O176–H232": 1.0}}, {"eV_higher": 0.49, "net_spin_moment_mu_B": 0, "new_bonds_angstrom": {"Si113–H232": 1.58, "Si117–H232": 1.65}, "broken_bonds_angstrom": {"Si113–Si117": 2.87}}, {"eV_higher": 0.55, "net_spin_moment_mu_B": 0, "new_bonds_angstrom": {"Si112–O205": 1.77, "Si117–H232": 1.5, "Si119–O205": 1.74}, "broken_bonds_angstrom": {"Si112–Si119": 3.18, "Si117–O205": 2.91}}, {"eV_higher": 0.62, "net_spin_moment_mu_B": 0, "new_bonds_angstrom": {"O193–H232": 0.99}}, {"eV_higher": 1.06, "net_spin_moment_mu_B": 0, "new_bonds_angstrom": {"Si115–H232": 1.49}, "broken_bonds_angstrom": {"Si111–Si115": 3.54}}]}}, {"charge": "0", "formation_energy_eV": {"HSE06": 1.49, "HISS": 1.48, "r²SCAN": 1.4}, "in_HSE06": {"net_spin_moment_mu_B": 1, "atoms": [{"atom": "H232", "bonds_angstrom": {"Si117": 1.487}, "iao_charge": -0.13}, {"atom": "Si119", "bonds_angstrom": {"O186": 1.648, "Si97": 2.303, "Si112": 2.346}, "bond_angles_degrees": [109.3, 111.9, 116.2], "iao_charge": 0.53, "iao_charge_in_the_clean_stack": 0.49}, {"atom": "Si117", "bonds_angstrom": {"H232": 1.487, "O205": 1.658, "Si106": 2.302, "Si113": 2.322}, "bond_angles_degrees": [97.3, 102.1, 102.1, 113.7, 116.2, 120.4], "iao_charge": 0.61, "iao_charge_in_the_clean_stack": 0.53}], "new_bonds_angstrom": {"Si117–H232": 1.49}, "broken_bonds_angstrom": {"Si117–Si119": 3.09}, "largest_move_of_a_host_atom_angstrom": {"within 5 Å": 0.78, "beyond": 0.09}, "hirshfeld_spins": {"Si119": 0.42, "Si97": 0.08, "Si117": 0.07}, "hyperfine_couplings_MHz": [{"atom": "Si119", "isotope": "Si-29", "isotropic": -341.7, "principal_values": [-452.7, -288.1, -284.4]}, {"atom": "O205", "isotope": "O-17", "isotropic": -57.1, "principal_values": [-72.3, -49.8, -49.3]}, {"atom": "Si97", "isotope": "Si-29", "isotropic": -43.1, "principal_values": [-54.8, -38.8, -35.7]}, {"atom": "O186", "isotope": "O-17", "isotropic": -7.7, "principal_values": [-23.7, 0.1, 0.5]}], "localised_orbitals": [{"eV": 0.18, "spin": "up", "filling": 1.0, "share_on_the_near_atoms": 0.73, "largest_shares": {"Si119": 0.34, "Si97": 0.08, "Si99": 0.06}}], "included_correction_for_periodic_images_eV": 0.0, "near_atoms_angstrom": {"H232": [0.0, 0.0, 0.0], "Si117": [0.99, -0.91, -0.64], "O176": [-2.06, 0.29, 0.96], "O205": [1.01, -2.19, 0.41], "Si116": [-2.77, 0.57, -0.52], "O193": [0.6, 2.74, 0.69], "Si108": [-1.34, 0.63, -2.5], "Si113": [2.76, 0.59, -0.7], "H123": [1.87, 0.54, 2.21], "Si106": [0.04, -1.29, -2.7], "Si118": [1.46, 2.58, -0.72], "Si142": [-1.94, 0.82, 2.47], "Si137": [0.08, -3.37, 1.02], "O179": [-1.47, -3.17, 0.62], "O207": [-1.3, 2.3, 2.41], "O175": [-1.07, -0.18, 3.44], "Si107": [0.09, 2.51, -2.6], "Si119": [3.04, -3.21, -0.8], "O186": [3.84, -3.01, 0.63], "Si112": [1.64, -5.1, -0.76], "Si97": [4.35, -3.28, -2.69]}}, "change of HSE06's formation energy in a cell of twice the area, eV": 0.0, "higher_forms_without_the_electronic_search": {"HSE06": [{"eV_higher": 0.05, "net_spin_moment_mu_B": 1, "new_bonds_angstrom": {"Si115–H232": 1.51}, "broken_bonds_angstrom": {"Si111–Si115": 2.88}}, {"eV_higher": 0.21, "net_spin_moment_mu_B": 1, "new_bonds_angstrom": {"Si116–H232": 1.52}}], "r²SCAN": [{"eV_higher": 0.03, "net_spin_moment_mu_B": 1, "new_bonds_angstrom": {"Si115–H232": 1.52}, "broken_bonds_angstrom": {"Si111–Si115": 2.8}}, {"eV_higher": 0.13, "net_spin_moment_mu_B": 1, "new_bonds_angstrom": {"Si118–H232": 1.5}, "broken_bonds_angstrom": {"Si109–Si118": 2.99}}, {"eV_higher": 0.18, "net_spin_moment_mu_B": 1, "new_bonds_angstrom": {"Si116–H232": 1.52}}, {"eV_higher": 0.23, "net_spin_moment_mu_B": 1, "new_bonds_angstrom": {"Si113–H232": 1.63}}, {"eV_higher": 0.27, "net_spin_moment_mu_B": 1, "new_bonds_angstrom": {"Si108–H232": 1.58}}]}}, {"charge": "−1", "formation_energy_eV": {"HSE06": 2.07, "HISS": 2.39, "r²SCAN": 1.74}, "in_HSE06": {"net_spin_moment_mu_B": 0, "atoms": [{"atom": "H232", "bonds_angstrom": {"Si115": 1.55}, "iao_charge": -0.22}], "new_bonds_angstrom": {"Si115–H232": 1.55}, "largest_move_of_a_host_atom_angstrom": {"within 5 Å": 0.42, "beyond": 0.85}, "included_correction_for_periodic_images_eV": 0.04, "near_atoms_angstrom": {"O205": [0.62, -1.87, 0.42], "O176": [-1.88, 0.27, 0.92], "Si117": [1.54, -1.43, -0.89], "Si116": [-2.69, 0.55, -0.53], "Si108": [-1.25, 0.59, -2.47], "O193": [0.57, 2.73, 0.67], "Si113": [2.72, 0.6, -0.69], "Si106": [0.11, -1.34, -2.71], "Si118": [1.45, 2.59, -0.73], "H123": [1.98, 0.58, 2.28], "Si142": [-1.86, 0.79, 2.43], "Si137": [0.0, -3.25, 1.01], "O175": [-1.0, -0.17, 3.44], "O207": [-1.28, 2.3, 2.44], "Si107": [0.1, 2.52, -2.62], "O179": [-1.58, -3.29, 0.67], "Si115": [-4.24, 2.4, -0.32], "H232": [-5.35, 1.35, -0.05]}}, "change of HSE06's formation energy in a cell of twice the area, eV": 0.01, "higher_forms_without_the_electronic_search": {"r²SCAN": [{"eV_higher": 0.14, "net_spin_moment_mu_B": 0, "new_bonds_angstrom": {"Si116–H232": 1.53}}, {"eV_higher": 0.26, "net_spin_moment_mu_B": 0, "new_bonds_angstrom": {"Si115–H232": 1.52}}, {"eV_higher": 0.29, "net_spin_moment_mu_B": 0, "new_bonds_angstrom": {"Si113–H232": 1.5}, "broken_bonds_angstrom": {"Si105–Si113": 3.53}}, {"eV_higher": 0.33, "net_spin_moment_mu_B": 0, "new_bonds_angstrom": {"Si108–H232": 1.59}}, {"eV_higher": 0.51, "net_spin_moment_mu_B": 0, "new_bonds_angstrom": {"Si118–H232": 1.54}}, {"eV_higher": 1.46, "net_spin_moment_mu_B": 0, "new_bonds_angstrom": {"O205–H232": 0.97}, "broken_bonds_angstrom": {"Si117–O205": 2.84}}]}}], "agreement_of_the_functionals": {"formation_energies_of_one_sign": "2 of 3"}, "run_times": ["r²SCAN relaxation in our DFT code, 19 runs (231 to 232 atoms): 48 to 942 s each on 16 vCPUs (AMD EPYC, AMD EPYC 9755, AMD EPYC 9R45, Intel Xeon).", "search of the defect's forms with the learned potential PET-MAD, 2 runs (232 atoms): 366 to 402 s each on 16 vCPUs (AMD EPYC).", "r²SCAN single point with a search for lower states in our DFT code, 4 runs (231 to 232 atoms): 91 to 548 s each on 16 vCPUs (AMD EPYC, Intel Xeon, Intel Xeon Platinum 8488C).", "r²SCAN rough single points on the proposed forms in our DFT code, 7 runs (232 atoms): 54 to 231 s each on 16 vCPUs (AMD EPYC, Intel Xeon, Intel Xeon 6975P-C).", "r²SCAN relaxation in our DFT code, 16 runs (231 to 232 atoms): 11 to 15 s each on one H100.", "relaxations with a learned potential, and not DFT, 6 runs (232 atoms): 7 to 17 s each on one shared H100.", "r²SCAN single point with a search for lower states in our DFT code, 2 runs (232 atoms): 11 to 12 s each on one H100.", "HSE06 relaxation in our DFT code, 2 runs (231 to 232 atoms): 241 to 1,139 s each on 16 vCPUs (AMD EPYC).", "HSE06 single point with a search for lower states in our DFT code, 6 runs (231 to 232 atoms): 29 to 36 s each on one H100.", "HSE06 relaxation in our DFT code, 7 runs (232 to 463 atoms): 14 to 56 s each on one H100.", "HISS single point with a search for lower states in our DFT code, 4 runs (231 to 232 atoms): 43 to 59 s each on one H100.", "TASK single point with a search for lower states in our DFT code, 3 runs (232 atoms): 11 to 12 s each on one H100.", "TASK single point with a search for lower states in our DFT code (231 atoms): 85 s on 16 vCPUs (AMD EPYC).", "HSE06 relaxation in our DFT code (462 atoms): 34 s on one H200."]}